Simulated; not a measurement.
{"formula": "LiCuP4O12", "space_group": "Cc", "property": "magnetic ground state among collinear orders", "method": {"name": "r²SCAN", "program": "dft", "known_error": "On insulators without a U in our tests, it told rightly whether a magnet has a net moment or is an antiferromagnet in 124 of 135, missed measured ordered moments by 0.4 μB on average, and gave an order to 9 of 22 that really have none. Its competing phases and elements may have used any of our builds. Put on one zero, their energies agreed within 0.13 meV per atom in nine of ten, but about one magnetic run in fifty ended in another state."}, "notes": ["In our tests on oxides and fluorides of Cu or Ag that is beyond divalent, the gap in r²SCAN was typically 45 to 65% narrower than HSE06's, which may itself be too wide."], "caution": "Some of these results are doubtful; see the notes after them.", "values": {"magnetic_order": "none", "kind_of_order_is_decided_in_this_method": true, "net_moment_μB_per_formula_unit": 0.0}, "structure": {"cell": {"a": 9.28, "b": 12.728, "c": 7.637, "beta": 95.9}, "sites": [["Li", "4a", -0.0021, 0.159, 0.008], ["Cu", "4a", 0.1598, 0.3629, 0.4207], ["P", "4a", 0.0335, 0.4171, 0.9872], ["P", "4a", 0.0547, 0.1571, 0.5841], ["P", "4a", 0.2496, 0.1456, 0.3246], ["P", "4a", 0.3054, 0.425, 0.8355], ["O", "4a", 0.0081, 0.3511, 0.1391], ["O", "4a", 0.0339, 0.2665, 0.5025], ["O", "4a", 0.0615, 0.4671, 0.5247], ["O", "4a", 0.0697, 0.1454, 0.7755], ["O", "4a", 0.163, 0.3697, 0.8899], ["O", "4a", 0.1609, 0.1175, 0.1625], ["O", "4a", 0.1858, 0.1028, 0.4984], ["O", "4a", 0.276, 0.4574, 0.318], ["O", "4a", 0.2875, 0.2621, 0.3586], ["O", "4a", 0.3499, 0.3748, 0.6761], ["O", "4a", 0.4021, 0.0886, 0.3347], ["O", "4a", 0.4178, 0.4104, 0.0037]], "relaxed_in": "r²SCAN", "starting_structure": "a calculated one from the Materials Project"}, "ground_state": {"method": "r²SCAN", "program": "dft", "energy_above_hull_meV_per_atom": 47}, "notes_on_the_results": {"notes": ["Learned potentials relaxed some other structures of this formula and put them higher, and DFT didn't calculate them, so one may still be lower.", "No moments survive from a start with parallel spins."]}}